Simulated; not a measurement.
{"material": "Al0.75Sc0.25N with La on 8.33% of the cation sites, as a (0001) film at 0% biaxial strain", "wanted": "its permittivity, stiffness and piezoelectric constants", "series": ["Wurtzites with 4 La on cation sites, in a cell of 48 formula units, as a film at 0% strain: the host changes", "Al0.75Sc0.25N with 4 X on cation sites, in a cell of 48 formula units, as a film at 0% strain: the element X changes", "Al0.75Sc0.25N with n La on cation sites, in a cell of 48 formula units, as a film at 0% strain: the number n changes", "Al0.75Sc0.25N with 4 La on cation sites, in a cell of 48 formula units, as a film: the strain changes"], "method": "Plane-wave PAW DFT in our DFT code, at 0 K, in a neutral periodic cell of 48 formula units, Al32Sc12La4N48, with a smooth cutoff centred at 570 eV (510 in HSE06). Structures were searched with the learned potential PET-MAD, and relaxed on the forces of r²SCAN+rVV10. The cations are in one fixed quasi-random arrangement. The film is a bulk cell with no surfaces, whose plane is held at this strain from the same composition's stress-free wurtzite phase (positive is tensile). Its height is free. Values in r²SCAN, PBEsol and LDA are each relaxed again in that functional, on its own lattice. Gaps are between the last filled and the first empty level on four k-points that include Γ, after a search for lower electronic states, and HSE06's are on the r²SCAN+rVV10 structures. Optical permittivities and Born charges are by perturbation theory, on k-points that our DFT code refines. The ions' harmonic response, the stiffness and the Berry phases are by finite differences on the k-point (¼, ¼, ¼).", "definitions": "Permittivities are relative and at fixed strain, stiffnesses are at fixed field, and piezoelectric constants are the proper ones. All are those of one domain, with no part from moving walls, hopping defects or a change of phase. Axis 3 is c, from a cation to the anion that it bonds along c, and the tensors are averaged about it. d33f = e33/C33 and e31f = e31 − e33·C13/C33 are a clamped film's, kt² = e33²/(e33² + ε₀·ε33·C33), and the sound speed is the longitudinal one at open circuit. Stiffnesses are the slopes of the stress in the strained state, and C13 is that of σ3. The effective polar frequency is that at which one vibration with all the Born charges' strength would give the ions' part of the permittivity. The shifts are means along axis 3, for a field or a strain along it, and linearity is tested only there. Coordinations are Hoppe's effective ones.", "known_errors": ["Mean errors of r²SCAN+rVV10 against measurements at room temperature, with marks that were set beforehand: undoped wurtzites' stiffness, 5% on 15 values (mark 10%); undoped wurtzites' piezoelectric constants, 17% on 6 values (mark 20%); undoped wurtzites' static permittivity, 8% on 5 values (mark 15%); AlScN's stiffness, 5% on 14 values (mark 10%) and 8% on 6 changes with doping (mark 50%); AlScN's piezoelectric constants e, 10% on 11 values (mark 20%) and 22% on 2 changes with doping (mark 50%); AlScN's piezoelectric constants d, 13% on 7 values (mark 30%); d33 in wurtzite alloys other than AlScN, 57% on 4 values (mark 30%), which misses; their gain in d33, 37% on 6 changes with doping (mark 50%); AlN alloys' coupling, 36% on 7 values (mark 30%) and 65% on 2 changes with doping (mark 50%), which misses; AlN alloys' sound speed, 6% on 5 values (mark 7%) and 20% on 3 changes with doping (mark 50%); AlN alloys' static permittivity, 19% on 8 values (mark 20%); wurtzites' optical permittivity, 12% on 11 values (mark 10%) and 37% on 5 changes with doping (mark 50%), which misses.", "For AlN and its alloys alone, the sizes were off by these amounts: static permittivity −35 to +15% (9 values); constants e −13 to +24% (14 values); constants d −22 to +28% (9 values); coupling −4 to +94% (7 values); stiffness −16 to +14% (19 values); optical permittivity −6 to −3% (3 values).", "Most alloys' measured values are films' or resonators', and laboratories differ by up to about half, so that error may not all be the method's. Strained films, GaN's piezoelectric constants and hosts other than AlN, GaN and ZnO weren't checked against measurements.", "Against denser k-meshes, in three alloys, the semilocal permittivities, stiffnesses and e33 moved by 0.2% at most, and the shears' e by under 2%.", "In 8 polar cells VASP, along our DFT code's patterns of shifts, differed on average by 12.6% in the ions' part of ε33, 1.2% in e33 and 0.3% in C33.", "In 12 nitride alloys, the standard deviation between two or three quasi-random arrangements was 0 to 8% in e33, 1 to 12% in d33f and 0 to 5% in ε33."], "phases": {"wurtzite": {"static_permittivity_33": {"r²SCAN+rVV10": 14.72, "r²SCAN": 14.78, "PBEsol": 15.78, "LDA": 15.56}, "static_permittivity_11": {"r²SCAN+rVV10": 10.83, "r²SCAN": 10.85, "PBEsol": 11.45, "LDA": 11.3}, "optical_permittivity_33": {"r²SCAN+rVV10": 5.42, "r²SCAN": 5.39, "PBEsol": 5.96, "LDA": 5.91}, "optical_permittivity_11": {"r²SCAN+rVV10": 5.28, "r²SCAN": 5.26, "PBEsol": 5.78, "LDA": 5.75}, "e33_C_per_m2": {"r²SCAN+rVV10": 2.26, "r²SCAN": 2.2, "PBEsol": 2.44, "LDA": 2.54}, "e31_C_per_m2": {"r²SCAN+rVV10": -0.65, "r²SCAN": -0.62, "PBEsol": -0.67, "LDA": -0.7}, "e15_C_per_m2": {"r²SCAN+rVV10": -0.44, "r²SCAN": -0.42, "PBEsol": -0.44, "LDA": -0.47}, "d33f_pm_per_V": {"r²SCAN+rVV10": 9.66, "r²SCAN": 9.45, "PBEsol": 11.58, "LDA": 11.5}, "e31f_C_per_m2": {"r²SCAN+rVV10": -1.79, "r²SCAN": -1.72, "PBEsol": -2.02, "LDA": -2.12}, "thickness_coupling_kt2_percent": {"r²SCAN+rVV10": 14.4, "r²SCAN": 13.7, "PBEsol": 16.8, "LDA": 17.5}, "C33_GPa": {"r²SCAN+rVV10": 234, "r²SCAN": 233, "PBEsol": 211, "LDA": 221}, "C11_GPa": {"r²SCAN+rVV10": 270, "r²SCAN": 270, "PBEsol": 255, "LDA": 266}, "C12_GPa": {"r²SCAN+rVV10": 142, "r²SCAN": 138, "PBEsol": 138, "LDA": 146}, "C13_GPa": {"r²SCAN+rVV10": 118, "r²SCAN": 116, "PBEsol": 117, "LDA": 124}, "C44_GPa": {"r²SCAN+rVV10": 82, "r²SCAN": 83, "PBEsol": 77, "LDA": 80}, "sound_speed_along_c_km_per_s": {"r²SCAN+rVV10": 8.48, "r²SCAN": 8.45, "PBEsol": 8.16, "LDA": 8.28}, "gap_eV": {"r²SCAN+rVV10": 2.94, "r²SCAN": 2.97, "PBEsol": 2.55, "LDA": 2.49, "HSE06": 3.77}, "lattice_constants_A": {"r²SCAN+rVV10": [3.292, 5.093], "r²SCAN": [3.296, 5.106], "PBEsol": [3.297, 5.075], "LDA": [3.272, 5.026]}, "what_explains_them_in_r²SCAN+rVV10": {"c_over_a": 1.547, "mean_u": 0.3932, "least_and_most_buckling_of_a_column_A": [0.2, 0.68], "volume_per_cation_site_A3": 23.9, "density_g_per_cm3": 3.809, "by_element": {"Al": {"coordination": 4.0, "bond_A": 1.913, "bader_charge_e": 2.49, "born_charge_11_33_e": [2.64, 2.75], "shift_against_N_pm_per_MV_per_cm": 0.31, "shift_against_N_pm_per_percent_of_strain": 0.95}, "La": {"coordination": 4.0, "bond_A": 2.324, "bader_charge_e": 1.79, "born_charge_11_33_e": [3.81, 3.82], "shift_against_N_pm_per_MV_per_cm": 0.41, "shift_against_N_pm_per_percent_of_strain": 1.58}, "Sc": {"coordination": 4.0, "bond_A": 2.093, "bader_charge_e": 1.88, "born_charge_11_33_e": [3.07, 3.33], "shift_against_N_pm_per_MV_per_cm": 0.59, "shift_against_N_pm_per_percent_of_strain": 2.38}, "N": {"coordination": 3.6, "bond_A": 1.951, "bader_charge_e": -2.28, "born_charge_11_33_e": [-2.84, -2.98]}}, "mean_stress_in_the_plane_GPa": 0.0, "effective_polar_frequency_11_33_per_cm": [551, 446], "ions'_part_of_the_permittivity_33": {"linear": 9.31, "between fields of ±1 MV/cm": 9.29}, "with_the_ions_clamped": {"e33_C_per_m2": -0.56, "C33_GPa": 362}, "ions'_part_of_e33_C_per_m2": {"linear": 2.82, "between strains of ±0.5%": 2.83}}}}, "changes": {"from": "Al0.75Sc0.25N with La on 8.33% of the cation sites, stress-free", "the wurtzite phase's static permittivity along c": {"r²SCAN+rVV10": 0.0, "r²SCAN": 0.0, "PBEsol": 0.0, "LDA": 0.0, "methods_agree_on_the_sign": "too close to tell"}, "the wurtzite phase's e33, in C/m²": {"r²SCAN+rVV10": 0.0, "r²SCAN": 0.0, "PBEsol": 0.0, "LDA": 0.0, "methods_agree_on_the_sign": "too close to tell"}, "the wurtzite phase's d33 with its plane clamped, in pm/V": {"r²SCAN+rVV10": 0.0, "r²SCAN": 0.0, "PBEsol": 0.0, "LDA": 0.01, "methods_agree_on_the_sign": "too close to tell"}, "the wurtzite phase's thickness coupling kt², in %": {"r²SCAN+rVV10": 0.0, "r²SCAN": 0.0, "PBEsol": 0.0, "LDA": 0.0, "methods_agree_on_the_sign": "too close to tell"}, "the wurtzite phase's C33, in GPa": {"r²SCAN+rVV10": 0, "r²SCAN": 0, "PBEsol": 0, "LDA": 0, "methods_agree_on_the_sign": "too close to tell"}}, "r²SCAN+rVV10_structure_of_the_wurtzite_phase": {"cell_A": [[9.876, 0.0, 0.0], [0.0, 11.403, 0.0], [0.0, 0.0, 10.186]], "fractional_positions": {"Al": "0.0006 0.0035 0.9990; 0.1593 0.2457 0.0177; 0.9998 0.1567 0.2543; 0.1638 0.4031 0.2540; 0.9936 0.9956 0.4990; 0.1563 0.2423 0.4954; 0.9973 0.1458 0.7477; 0.0016 0.4935 0.0256; 0.1643 0.9277 0.2545; 0.9976 0.4996 0.5056; 0.1613 0.7545 0.5188; 0.9901 0.6712 0.7484; 0.1605 0.9192 0.7453; 0.3357 0.1737 0.2640; 0.5052 0.4079 0.2703; 0.5102 0.2431 0.5011; 0.3285 0.4930 0.0257; 0.5007 0.7645 0.9971; 0.5077 0.9265 0.2555; 0.5061 0.7582 0.5024; 0.4997 0.9169 0.7444; 0.8411 0.2372 0.0140; 0.6653 0.1618 0.2567; 0.6727 0.9965 0.5029; 0.8352 0.2340 0.4974; 0.6737 0.1524 0.7447; 0.8314 0.7645 0.9908; 0.8279 0.9291 0.2493; 0.6725 0.5061 0.5031; 0.8345 0.7549 0.5137; 0.6693 0.6885 0.7430; 0.8381 0.9178 0.7484", "La": "0.1780 0.4084 0.7623; 0.0054 0.6875 0.2519; 0.8337 0.3989 0.7516; 0.6555 0.5134 0.9912", "Sc": "0.1646 0.7536 0.9715; 0.3213 0.9994 0.0118; 0.4943 0.2485 0.9943; 0.3323 0.9936 0.4783; 0.3307 0.1527 0.7358; 0.4992 0.4167 0.7191; 0.3395 0.6822 0.2333; 0.3300 0.5049 0.4689; 0.3470 0.6724 0.7446; 0.6696 0.9976 0.9894; 0.8330 0.4041 0.2504; 0.6642 0.6811 0.2561", "N": "0.0005 0.9997 0.1901; 0.1649 0.2388 0.2051; 0.9981 0.1559 0.4378; 0.1488 0.4054 0.4465; 0.9983 0.9900 0.6853; 0.1482 0.2203 0.6770; 0.0012 0.1660 0.9428; 0.1648 0.4142 0.9948; 0.0101 0.4893 0.2098; 0.1902 0.7871 0.1665; 0.9988 0.6687 0.4784; 0.1441 0.9067 0.4388; 0.0024 0.5191 0.6889; 0.1561 0.7553 0.7126; 0.9787 0.6543 0.9496; 0.1528 0.9302 0.9281; 0.3353 0.0091 0.2291; 0.5027 0.2494 0.2075; 0.3350 0.1804 0.4514; 0.5176 0.4081 0.4592; 0.3309 0.9787 0.6850; 0.5178 0.2338 0.6875; 0.3134 0.1700 0.9451; 0.4588 0.4126 0.9258; 0.3369 0.4859 0.2212; 0.5044 0.7756 0.1823; 0.3310 0.6938 0.4474; 0.5207 0.9137 0.4396; 0.3421 0.5144 0.6644; 0.5138 0.7642 0.6847; 0.3515 0.6546 0.9636; 0.4869 0.9176 0.9309; 0.6640 0.0068 0.1967; 0.8335 0.2245 0.2000; 0.6684 0.1586 0.4432; 0.8329 0.4094 0.4696; 0.6679 0.9919 0.6960; 0.8371 0.2074 0.6779; 0.6822 0.1739 0.9321; 0.8531 0.3992 0.9932; 0.6542 0.5007 0.2221; 0.8152 0.7792 0.1742; 0.6724 0.6721 0.4589; 0.8329 0.9150 0.4409; 0.6591 0.5283 0.6956; 0.8351 0.7594 0.6975; 0.6649 0.7087 0.9291; 0.8513 0.9208 0.9333"}}, "run_times": ["one phase's search with PET-MAD, and its r²SCAN+rVV10 relaxations in our DFT code, 2 runs (96 atoms): 236 to 328 s each on 4 vCPUs (AMD EPYC).", "one phase's r²SCAN+rVV10 relaxations in our DFT code as a clamped film, with starts and steps from PET-MAD (96 atoms): 108 s on 8 vCPUs (AMD EPYC).", "r²SCAN+rVV10 relaxations and responses to fields and strains, for 1 phase, in our DFT code (96 atoms): 639 s on 16 vCPUs (AMD EPYC).", "the phases relaxed again in r²SCAN, in our DFT code, with steps from PET-MAD (96 atoms): 98 s on 8 vCPUs (AMD EPYC).", "r²SCAN relaxations and responses to fields and strains, for 1 phase, in our DFT code (96 atoms): 418 s on 16 vCPUs (AMD EPYC).", "the phases relaxed again in PBEsol, in our DFT code, with steps from PET-MAD (96 atoms): 60 s on 8 vCPUs (AMD EPYC).", "PBEsol relaxations and responses to fields and strains, for 1 phase, in our DFT code (96 atoms): 611 s on 16 vCPUs (AMD EPYC).", "the phases relaxed again in LDA, in our DFT code, with steps from PET-MAD (96 atoms): 93 s on 8 vCPUs (AMD EPYC).", "LDA relaxations and responses to fields and strains, for 1 phase, in our DFT code (96 atoms): 798 s on 16 vCPUs (Intel Xeon).", "HSE06 single points in our DFT code, with a search for lower electronic states (96 atoms): 130 s on 16 vCPUs (AMD EPYC)."]}